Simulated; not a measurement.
{"formula": "MoAt3", "space_group": "P6_3/mcm", "property": "electric field gradients and quadrupole couplings", "method": {"name": "r²SCAN+rVV10", "program": "dft", "known_error": "In our tests on 74 crystals, none a known magnet or with a U, 83 quadrupole couplings lay typically 10% from the measured ones, but small ones can be far off, and in four salts with nearly degenerate d orbitals Fe's Mössbauer splittings were mostly 1.6 to 3 times too large."}, "notes": ["The gradients are for atoms at rest. Vzz is the tensor's principal value of largest size. A coupling is the size of eQVzz/h, for the isotope's tabulated quadrupole moment Q (Stone, IAEA, INDC(NDS)-0833, 2021).", "Spin–orbit coupling is left out, which can move the gradients at and beside At. In our tests it moved some heavy elements' by next to nothing, and Bi's in Bi₂Se₃ by over half.", "We haven't compared a gradient at At with measurement, so the known error doesn't cover it.", "The gradients are those of the magnetic state, whose order, uneven filling of the orbitals or slight distortion can give a site a gradient or an asymmetry that the structure's symmetry forbids. Where it makes a site's atoms differ, the largest is given. An NQR line leaves out the hyperfine field of that order, which would split it.", "The remaining notes are on the crystal's structure and ground state.", "Nearly all the compounds of At from which the hull is built are copies of like elements' compounds, so a missing competing phase is likelier than usual.", "Spin–orbit coupling, left out unless a result names it, is strong in At. In our r²SCAN tests it raised four astatides' formation energies by 0.2 eV per At atom, lowered KAtF₄'s by as much, and narrowed the astatides' gaps by up to 0.9 eV.", "Without a U, the gap in r²SCAN+rVV10 of a compound with moments on an open d shell can be several times too narrow.", "With spin–orbit coupling a gap in r²SCAN+rVV10 is usually too narrow, so it needn't be nearer the real one than the gap without.", "r²SCAN+rVV10 can choose the wrong magnetic order, or give one to a crystal that really has none."], "caution": "The crystal's structure or ground state is in some doubt; see the notes after the results.", "structure": {"cell": {"a": 7.31, "c": 6.687}, "sites": [["Mo", "2b", 0, 0, 0], ["At", "6g", 0.3229, 0, 0.25]], "relaxed_in": "r²SCAN+rVV10", "starting_structure": "a guess, made by putting other elements into another crystal's structure, with its cell estimated from like compounds, by learned potentials and a fit to DFT's volumes"}, "values": {"sites": {"Mo": {"Vzz_1e21_V_per_m2": -0.83, "asymmetry": 0.0, "Vzz_axis": "along c", "isotope": "95Mo", "quadrupole_coupling_size_MHz": 0.443, "highest_NQR_line_MHz": 0.133}, "At": {"Vzz_1e21_V_per_m2": -85.9, "asymmetry": 0.48}}}, "ground_state": {"method": "r²SCAN+rVV10", "program": "dft", "energy_above_hull_meV_per_atom": 33, "magnetic_order": "antiferromagnetic"}, "notes_on_the_results": {"notes": ["Among the atoms of Mo, Vzz lies along 2 different directions.", "By Löwdin's projections, Mo's d orbitals hold 5.05 electrons, and dxy + dx²−y² − (dxz + dyz)/2 − dz² is −0.06, with z along the axis of Vzz. These counts move charge from anions to cations, so they compare only between sites with like neighbours, and to about 0.03 electron. A positive imbalance makes Vzz more positive, but uneven p orbitals, which aren't counted, often outweigh it.", "The remaining notes are on the crystal's structure and ground state.", "The ground state's band edges weren't searched for again with spin–orbit coupling, so its gap with that may be too wide."]}, "run_times": {"this_property": ["r²SCAN+rVV10 single point with electric field gradients (16 atoms, 64 k-points, spin-polarised): 49 s on 16 vCPUs (Intel Xeon).", "r²SCAN+rVV10 single point (16 atoms, 64 k-points, spin-polarised): 54 s on 16 vCPUs (Intel Xeon).", "Together these used 27 vCPU-minutes."]}}